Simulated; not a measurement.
{"formula": "Mn4B2S6O25", "space_group": "P-3", "property": "relaxed structure and formation energy", "method": {"name": "r²SCAN+U (U = 1.7 eV on Mn)", "program": "dft", "known_error": "On oxides and halides with a U in our tests, it missed measured formation enthalpies by 0.03 eV per atom and volumes by 1% on average. Its competing phases and elements may have used one too. Put on one zero, their energies agreed within 0.13 meV per atom in nine of ten, but about one magnetic run in fifty ended in another state."}, "notes": ["A learned potential took the relaxation's first steps, and DFT finished it. No distortion of lower symmetry was looked for, except any that an order of spins or orbitals brings, so the crystal may be unstable against one.", "The hull is built from a list of measured and predicted phases of these elements, in the same method. Most of those were relaxed by a learned potential and then loosely by DFT, which in a few left the potential's cell as it was.", "The energies of the metals with a U, and of O₂, F₂ and Cl₂, each have a shift that is fitted to measured formation enthalpies.", "A label such as Mn1 counts that element's sites, in the structure's order.", "Our list of phases has no other structure of this formula, so none was compared.", "In our tests on oxides of divalent Mn or Ni, the gap in r²SCAN with a U was mostly too narrow, by up to 1.8 eV.", "r²SCAN+U can choose the wrong magnetic order, or give one to a crystal that really has none."], "values": {"formation_energy_eV_per_atom": -1.861, "energy_above_hull_meV_per_atom": 0, "band_gap_eV": 5.43, "gap_is_direct": false, "least_direct_gap_eV": 5.45, "density_g_per_cm3": 3.1, "volume_Å3_per_atom": 12.05, "magnetic_order": "ferrimagnetic", "kind_of_order_is_decided_in_this_method": true, "net_moment_μB_per_formula_unit": 0.0, "dimensions_of_bonding": 3, "is_polar": false, "nearest_neighbours_Å": {"B–O": 1.35, "S–O": 1.46, "Mn–O": 2.11}, "neighbours": {"Mn1 and Mn2": "6 O at 2.11 to 2.25 Å [MnO₆ octahedron, angles 75 to 97°]", "B": "4 O (1 at 1.35 and 3 at 1.51 Å)", "S": "4 O (2 at 1.46, 1 at 1.48 and 1 at 1.52 Å)", "O1": "2 B at 1.35 Å (180° apart)", "O2": "1 B at 1.51 Å and 1 S at 1.52 Å (B–O–S 129°)", "O3": "1 S at 1.48 Å and 2 Mn at 2.25 Å", "O4 and O5": "1 S at 1.46 Å and 1 Mn at 2.11 to 2.12 Å (S–O–Mn 143 to 144°)"}, "shortest_distances_of_other_pairs_Å": {"Mn–Mn": 3.22}, "lowest_mixture_of_other_formulas": [{"formula": "MnSO4", "space_group": "Cmcm", "share_of_atoms": 0.54, "formation_energy_eV_per_atom": -1.848, "structure_is_from": "the Materials Project"}, {"formula": "MnB2S4O16", "space_group": "P2_1/c", "share_of_atoms": 0.414, "formation_energy_eV_per_atom": -1.764, "structure_is_from": "OQMD"}, {"formula": "B2O3", "space_group": "P3_121", "share_of_atoms": 0.045, "formation_energy_eV_per_atom": -2.632, "structure_is_from": "the Materials Project"}], "energy_above_that_mixture_meV_per_atom": -13}, "structure": {"cell": {"a": 8.132, "c": 7.786}, "sites": [["Mn", "2d", "1/3", "2/3", 0.0441], ["Mn", "2d", "1/3", "2/3", 0.4571], ["B", "2c", 0, 0, 0.1738], ["S", "6g", 0.0387, 0.345, 0.7509], ["O", "1a", 0, 0, 0], ["O", "6g", 0.0605, 0.87, 0.2535], ["O", "6g", 0.1178, 0.6109, 0.2506], ["O", "6g", 0.1502, 0.4146, 0.9082], ["O", "6g", 0.1535, 0.418, 0.5963]], "relaxed_in": "r²SCAN+U (U = 1.7 eV on Mn)", "before_relaxation": {"source": "a calculated one from the Open Quantum Materials Database", "space_group": "P-3", "cell": {"a": 8.039, "c": 7.697}, "sites": [["Mn", "2d", "1/3", "2/3", 0.0437], ["Mn", "2d", "1/3", "2/3", 0.4553], ["B", "2c", 0, 0, 0.176], ["S", "6g", 0.0392, 0.345, 0.749], ["O", "1a", 0, 0, 0], ["O", "6g", 0.0685, 0.8735, 0.2561], ["O", "6g", 0.1134, 0.6013, 0.2509], ["O", "6g", 0.1531, 0.4111, 0.9086], ["O", "6g", 0.1548, 0.4142, 0.5915]]}}, "notes_on_the_results": {"notes": ["Through its 6 O, each Mn shares a face with 1 Mn, and corners with 6 S. Through its 4 O, B shares corners with 1 B (B–O–B 180°) and 3 S. Through its 4 O, S shares corners with 4 Mn and 1 B.", "The formation energy is relative to Mn's fitted energy, α-rhombohedral B, orthorhombic S₈ and O₂'s fitted energy.", "The relaxed crystal is itself among the listed phases, one from OQMD.", "Its opposed Mn moments are equal, as in an antiferromagnet, and it counts as ferrimagnetic only because no symmetry relates their sites.", "Occupations of the d shells' natural orbitals, out of 1 for each spin, with U = 1.7 eV on Mn: Mn1, majority 1.00 × 3, 0.99 × 2 and minority 0.07 × 2, 0.02 × 3; Mn2, majority 1.00 × 3, 0.99 × 2 and minority 0.07 × 2, 0.02 × 3.", "The band gap is indirect, from L to A. Both edges of the gap belong to the spin of the negative moments. The least direct gap within one spin lies at a point near k = (0.13, 0, 0.33). Here k is in the reciprocal axes of the conventional cell."]}, "run_times": {"relaxation_and_ground_state": ["The learned potential PET-OMat, first guess at the structure, which DFT may not use (37 atoms): 13 s on 4 vCPUs (AMD EPYC).", "r²SCAN+U single point, 24 runs (spin-polarised): from 10 s (37 atoms, 3×3×3 k-mesh, light settings) to 65 s (74 atoms, 48 k-points) on 16 vCPUs (AMD EPYC), summing to 7.9 min.", "r²SCAN+U relaxation (37 atoms, 3×3×3 k-mesh, spin-polarised, 7 steps): 27 s on 16 vCPUs (AMD EPYC).", "r²SCAN+U single point with band energies, 2 runs (37 atoms, 96 k-points, spin-polarised): 37 s (bands at 51 k-points) and 46 s (bands at 56 k-points) on 16 vCPUs (AMD EPYC).", "Together these used 2.6 vCPU-hours."]}}